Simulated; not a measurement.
{"formula": "AuVSe2", "space_group": "P6_3/mmc", "property": "Mössbauer parameters", "of": {"nucleus": "197Au"}, "method": {"name": "r²SCAN", "program": "dft", "known_error": "Those of linear gold(I) were 11 to 38% too small, and those of square-planar gold(III) up to 1.9 mm/s off, most of all where the measured one is near zero. These runs use the DFT code's usual PAW data, as the ground state did."}, "notes": ["The hyperfine field rests on the calculated magnetic order, leaves out its orbital and dipolar parts, which can be as large, and isn't given as a value. It has hardly been tested at this nucleus, and may be several times off.", "Spin–orbit coupling is left out, which can move the gradients at and beside Au. In our tests it moved some heavy elements' by next to nothing, and Bi's in Bi₂Se₃ by over half.", "The gradients are those of the magnetic state, whose order, uneven filling of the orbitals or slight distortion can give a site a gradient or an asymmetry that the structure's symmetry forbids.", "The remaining notes are on the crystal's structure and ground state.", "r²SCAN can choose the wrong magnetic order, or give one to a crystal that really has none."], "caution": "The crystal's structure or ground state is in some doubt; see the notes after the results.", "values": {"sites": {"Au": {"isomer_shift_mm_per_s": null, "quadrupole_splitting_mm_per_s": -3.96, "Vzz_1e21_V_per_m2": -37.3, "asymmetry": 0.03, "Vzz_axis": "along c (towards a neighbouring Se)", "contact_hyperfine_field_T": null}}}, "structure": {"cell": {"a": 3.502, "c": 15.716}, "sites": [["Au", "2a", 0, 0, 0], ["V", "2c", "1/3", "2/3", 0.25], ["Se", "4e", 0, 0, 0.1545]], "relaxed_in": "r²SCAN", "starting_structure": "a calculated one from the Alexandria database"}, "ground_state": {"method": "r²SCAN", "program": "dft", "energy_above_hull_meV_per_atom": 69, "magnetic_order": "antiferromagnetic"}, "notes_on_the_results": {"notes": ["The parameters are for atoms at rest. Velocities are for the γ ray of 77.3 keV. The splitting has the sign of eQVzz, for the ground level's tabulated quadrupole moment Q of +547 mb (Stone, IAEA, INDC(NDS)-0833, 2021).", "At Au the isomer shift comes out as +1.46 mm/s.", "At Au the calculation gives a contact hyperfine field of size 0.0 to 32.1 T.", "By Löwdin's projections in the DFT code, Au's d orbitals hold 9.72 electrons, and dxy + dx²−y² − (dxz + dyz)/2 − dz² is +0.21, with z along the axis of Vzz. These counts move charge from anions to cations, so they compare only between sites with like neighbours, and to about 0.03 electron. A positive imbalance makes Vzz more positive, but uneven p orbitals, which aren't counted, often outweigh it.", "The isomer shift is against a source in Pt, from the density at the nucleus by a straight line that is fitted to the measured shifts of 12 sites. It misses those by nearly a fifth of their range, so the shift isn't given as a value.", "The remaining notes are on the crystal's structure and ground state.", "A non-collinear magnetic order, of which none was calculated, is likely to be lower.", "In its magnetic order, a distortion shifts atoms by up to 0.05 Å, which is averaged out in the structure that is given.", "Without a U, the gap in r²SCAN of a compound with moments on an open d shell can be several times too narrow."]}, "run_times": {"this_property": ["r²SCAN single point with electric field gradients (32 atoms, 144 k-points, spin-polarised): 5.9 min on 16 vCPUs (Intel Xeon).", "r²SCAN single point (32 atoms, 144 k-points, spin-polarised): 3.6 min on 16 vCPUs (AMD EPYC).", "Together these used 2.5 vCPU-hours."]}}